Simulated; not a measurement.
{"formula": "V3NiPt4", "space_group": "Pmmm", "property": "orbital make-up of the electronic states", "method": {"name": "r²SCAN, with Löwdin's projections of the states", "program": "our DFT code", "known_error": "In our tests on 61 crystals, our DFT code and VASP agreed within 0.05 eV on a centre and 1 point on a share nine times in ten, but another choice of orbitals often changes a share by 10 to 60% of itself, and typically moves a centre by 0.1 eV, or by 0.3 for an early metal's d and 0.7 for a metal's p."}, "notes": ["Our DFT code projects the states on free atoms' orbitals, made orthogonal by Löwdin's method, and our own script averages over energy, so counts and shares are approximate.", "A shell's centre is the mean energy of the middle 80% of its filled states, over all its element's atoms, and its marks are the means around their 10% and 90% points. Its count includes its share of the bonds, so a formally empty shell has one too.", "Energies are from the Fermi level, and states are counted down to −12 eV, or −17 for V 3d. A shell may have gaps between its marks, so its centre is a mean and needn't be a level. Weight in a distant band can pull a mark far out, and the centre too.", "Densities of states are of both spins, and are converged to about 5%, except beside narrow peaks and in dips. Those at the Fermi level are averaged over about 0.1 eV, so beside a steep edge they take in its tail.", "The rest of the states lies in shells that aren't named, such as most elements' outer s, or in no orbital, as between the atoms. Most metals' empty p shells aren't projected on, so their neighbours' counts and shares take in part of that weight.", "These states are calculated without spin–orbit coupling, which would split Pt 5d.", "The remaining notes are on the crystal's structure and ground state.", "r²SCAN can give a metal moments that are too large, or that the real one lacks, and can choose the wrong order.", "r²SCAN's large moments on V made several metals' volumes over 5% too large in our tests."], "caution": "The crystal's structure or ground state is in some doubt; see the notes after the results.", "structure": {"cell": {"a": 3.835, "b": 3.8, "c": 7.681}, "sites": [["V", "1a", 0, 0, 0], ["V", "2s", 0.5, 0, 0.2531], ["Ni", "1c", 0, 0, 0.5], ["Pt", "1f", 0.5, 0.5, 0], ["Pt", "1h", 0.5, 0.5, 0.5], ["Pt", "2r", 0, 0.5, 0.251]], "relaxed_in": "r²SCAN", "starting_structure": "a calculated one from the Alexandria database"}, "values": {"filled_shells": {"V 3d": {"electrons_per_atom": 3.8, "centre_eV": -2.15, "lower_mark_eV": -5.5, "upper_mark_eV": -0.3}, "Ni 3d": {"electrons_per_atom": 8.8, "centre_eV": -1.8, "lower_mark_eV": -3.9, "upper_mark_eV": -0.7}, "Pt 5d": {"electrons_per_atom": 8.9, "centre_eV": -4.29, "lower_mark_eV": -6.2, "upper_mark_eV": -1.9}}, "states_at_the_fermi_level_per_eV_per_atom": 0.78, "mean_states_per_eV_per_atom_in_ranges_from_the_fermi_level": {"−1.5 to 0 eV": 0.98, "−0.3 to 0 eV": 0.89, "0 to 0.3 eV": 0.73, "0 to 1.5 eV": 1.03}, "shares_at_the_fermi_level_percent": {"V 3d": 54, "Pt 5d": 22, "Ni 3d": 15, "the rest": 8}, "states_at_the_fermi_level_per_eV_per_atom_of_its_element": {"V 3d": 1.13, "Ni 3d": 0.96, "Pt 5d": 0.35}}, "ground_state": {"method": "r²SCAN", "program": "our DFT code", "energy_above_hull_meV_per_atom": 55, "magnetic_order": "antiferromagnetic"}, "notes_on_the_results": {"notes": ["Within 1.5 eV of the Fermi level the density of states, per eV and atom and averaged over about 0.1 eV, is highest (1.43) at the lower end of that range. Within 1.5 eV of the Fermi level it is lowest (0.67) at +0.10 eV.", "The remaining notes are on the crystal's structure and ground state.", "In its magnetic order, a distortion shifts atoms by up to 0.03 Å, which is averaged out in the structure that is given."]}, "run_times": {"this_property": ["Our DFT code, r²SCAN single point with density of states (16 atoms, 7×7×7 k-mesh, 13×13×13 k-mesh for the density of states, spin-polarised): 2.8 min on 16 vCPUs (AMD EPYC)."]}}